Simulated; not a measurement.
{"formula": "Mg6PdAu3", "space_group": "P2_1/m", "property": "plasma frequency and Fermi velocity", "method": {"name": "r²SCAN", "program": "The DFT code and BoltzTraP2 26.3.1", "known_error": "In our tests on 28 metals, its plasma frequencies missed the measured ones by 13% in the median and were mostly too high, most of all in the magnets Fe and FeSn, at 1.7 and 2.6 times the measured."}, "notes": ["BoltzTraP2 interpolated the bands from 9253 irreducible k-points. The sums over the Fermi surface are at 300 K, without spin–orbit coupling. The plasma frequency is Drude's, unscreened. All electrons are taken to have one mean free path λ, which isn't calculated. Correlations that make electrons heavier are left out."], "structure": {"cell": {"a": 7.939, "b": 4.683, "c": 10.085, "beta": 108.47}, "sites": [["Mg", "2e", 0.031, 0.25, 0.4136], ["Mg", "2e", 0.259, 0.25, 0.0001], ["Mg", "2e", 0.3539, 0.25, 0.3158], ["Mg", "2e", 0.4145, 0.25, 0.6183], ["Mg", "2e", 0.6551, 0.25, 0.1874], ["Mg", "2e", 0.8483, 0.25, 0.827], ["Pd", "2e", 0.5448, 0.25, 0.897], ["Au", "2e", 0.1298, 0.25, 0.7131], ["Au", "2e", 0.7255, 0.25, 0.5269], ["Au", "2e", 0.9702, 0.25, 0.1203]], "relaxed_in": "r²SCAN", "starting_structure": "a calculated one from the Alexandria database"}, "values": {"plasma_frequency_eV": 6.16, "rms_fermi_velocity_1e5_m_per_s": 9.36, "resistivity_times_mean_free_path_1e-16_ohm_m2": 12.7, "lowest_plasma_frequency_eV": 5.69, "highest_plasma_frequency_eV": 6.78, "resistivity_times_mean_free_path_along_best_axis_1e-16_ohm_m2": 10.8, "resistivity_times_mean_free_path_along_worst_axis_1e-16_ohm_m2": 14.6}, "ground_state": {"method": "r²SCAN", "program": "dft", "energy_above_hull_meV_per_atom": 43, "magnetic_order": "none"}, "notes_on_the_results": {"notes": ["The plasma frequency is 6.78 eV along b, 5.95 at 10° from a and 5.69 at 10° from the normal to the ab plane, with a root mean square of 6.16. On their own k-mesh, these sums have 0.29 states per eV and atom at the Fermi level.", "The resistivity times λ is 10.8 × 10⁻¹⁶ Ω m² along b, 13.3 at 12° from a and 14.6 at 12° from the normal to the ab plane, with a harmonic mean of 12.7."]}, "run_times": {"this_property": ["r²SCAN single point with band energies, 28 runs (20 atoms, 120 k-points): from 24 s (bands at 63 k-points) to 2.4 min (bands at 712 k-points) on 16 vCPUs (Intel Xeon), summing to 41 min.", "BoltzTraP2, band interpolation and Boltzmann transport, 4 runs (20 atoms, 10 bands): from 11 s (63 irreducible k-points) to 19 s (1,163 irreducible k-points) on 4 vCPUs (Intel Xeon), summing to 56 s.", "BoltzTraP2, band interpolation and Boltzmann transport, 2 runs (20 atoms, 10 bands): 50 s (3,304 irreducible k-points) and 3.8 min (9,253 irreducible k-points) on 32 vCPUs (Intel Xeon).", "Together these used 14 vCPU-hours."]}}